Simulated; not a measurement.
{"material": "amorphous Nb₆₄Ti₃₆ oxide", "family": "optical oxide films and glasses", "design": {"base": "Ti", "second": "Nb", "second_percent": 64, "third": null, "third_percent": 0, "fourth": null, "fourth_percent": 0}, "nominal_atomic_percent": {"Nb": 19.28, "O": 69.88, "Ti": 10.84}, "method": "One cell of this glass, which learned potentials quenched from the melt and DFT then relaxed. One cell's values scatter about the glass's. Springs kept the hot anions from pairing. So fast a quench leaves more disorder than a real glass has, and the composition may really crystallise or unmix. VASP then calculated the cells in r²SCAN+rVV10 at one k-point, without spin. A cell counts as relaxed if no force is over 0.15 eV/Å. A learned potential proposes how the ions follow a strain or a field, and directions in which it slides are pinned. That can leave one cell's modulus a fifth too high. The moduli are Voigt's averages, an upper bound. Neighbours are counted within 1.32 times the cation's usual distance to its three nearest anions, and their means are over the cations. The mean bond length averages each kind of bond's median. The formation energy is from the elements' crystals and molecules, whose runs had their own cutoff and k-meshes, with no correction. The electrons' responses are plain r²SCAN's. The spectrum is of independent electrons on a finer mesh, with the empty bands raised by HSE06's shift. Tauc's line is fitted where α is 30,000 to 200,000 per cm, and no gap is given where it ends well below the cells' lowest transitions. The index is at 633 nm, from ε∞ in a finite field, with that spectrum's dispersion.", "check_against_measurements": {"summary": "Against measurements on dense films and bulk glasses of oxides and oxynitrides, this method's mean error, and its root-mean-square error in a change, were: density 1% low and 5% (45 cases); Young's modulus 18% low and 21% (29 cases); index 1% high and 3% (34 cases); dielectric constant κ 3% low and 37% (76 cases); Tauc gap 13% low and 23% (31 cases, and 1 with no value). Over amorphous materials of all sorts, they were 1% high and 2% for 50 bond lengths, and 1% high and 13% for 53 coordination numbers. No formation energy or thermal conductivity was compared.", "properties": {"density": {"bar": "met", "least_change_taken_as_resolved": "12%"}, "Young's modulus": {"bar": "missed, with an error in a change of 21% (23% among films), against a bar of 11% and 64% for predicting no change", "least_change_taken_as_resolved": "26%"}, "refractive index": {"bar": "missed, with an error in a change of 4.1% among films, against a bar of 3.5% and 19% for predicting no change", "least_change_taken_as_resolved": "7%"}, "dielectric constant κ": {"bar": "missed, with an error in a change of 37% (45% among films), against a bar of 15% and 90% for predicting no change", "least_change_taken_as_resolved": "57%"}, "Tauc gap": {"bar": "missed, with an error in a change of 23%, against a bar of 9% and 39% for predicting no change", "least_change_taken_as_resolved": "26%"}, "mean bond length": {"bar": "missed, with an error in a change of 2.7% among films, against a bar of 2% and 22% for predicting no change", "least_change_taken_as_resolved": "4%"}, "mean coordination number": {"bar": "missed, with an error in a change of 13% (15% among films), against a bar of 10% and 69% for predicting no change", "least_change_taken_as_resolved": "17%"}}}, "atoms_in_the_cell": {"Nb": 18, "O": 67, "Ti": 11}, "density_g_per_cm3": 4.615, "youngs_modulus_gpa": 97.376, "mean_coordination": 5.793, "mean_bond_length_angstrom": 1.98, "formation_energy_ev_per_atom": -3.004, "static_dielectric_constant": 33.072, "refractive_index": 2.365, "tauc_gap_ev": 3.904, "bulk_modulus_gpa": 78.655, "shear_modulus_gpa": 37.636, "electronic_dielectric_constant": 5.272, "hse06_gap_between_levels_at_gamma_ev": 3.621, "failures": [], "structure_from_the_learned_potential": {"cubic_cell_side_angstrom": 10.507, "positions_angstrom": {"Nb": [[10.457, 2.629, 7.691], [10.252, 1.145, 0.421], [9.376, 9.619, 3.352], [5.863, 5.665, 1.298], [3.581, 0.499, 1.947], [0.918, 2.347, 3.025], [6.759, 7.156, 4.665], [3.057, 7.309, 2.85], [9.712, 5.06, 4.888], [9.63, 4.849, 1.878], [8.423, 7.241, 7.605], [1.179, 8.718, 6.23], [1.854, 5.099, 9.842], [2.719, 5.721, 5.645], [4.047, 9.46, 4.917], [7.889, 8.748, 0.355], [2.591, 1.917, 5.414], [6.547, 1.04, 0.8]], "O": [[6.379, 2.175, 9.673], [0.389, 4.161, 3.355], [7.393, 8.297, 8.822], [6.808, 7.849, 6.526], [0.812, 1.584, 9.478], [8.466, 3.938, 3.624], [7.158, 2.614, 6.978], [9.346, 1.12, 7.578], [4.43, 8.863, 6.66], [6.328, 9.847, 10.333], [3.056, 3.874, 10.505], [4.939, 7.367, 8.837], [1.61, 9.327, 8.156], [0.853, 4.188, 8.647], [8.408, 6.16, 5.697], [10.337, 0.521, 2.345], [4.239, 6.59, 1.479], [4.258, 1.769, 6.227], [6.946, 5.548, 7.868], [2.052, 7.18, 7.063], [9.881, 8.225, 6.981], [0.711, 5.975, 5.391], [3.103, 9.963, 0.526], [5.986, 4.52, 5.185], [3.414, 1.551, 8.992], [8.06, 4.865, 0.771], [2.582, 2.895, 3.744], [5.035, 7.701, 4.238], [5.496, 0.207, 2.317], [2.014, 1.571, 1.598], [2.534, 7.902, 4.829], [2.617, 3.943, 5.998], [3.087, 5.627, 3.814], [4.841, 3.704, 7.966], [6.578, 0.106, 7.752], [5.839, 4.962, 10.03], [9.515, 6.175, 3.104], [6.135, 2.23, 4.497], [7.87, 8.337, 3.903], [0.735, 9.925, 0.119], [6.986, 7.311, 0.937], [5.481, 4.046, 2.104], [1.848, 7.277, 9.943], [3.195, 5.742, 8.685], [8.557, 0.779, 10.231], [6.73, 5.864, 3.168], [8.435, 0.397, 4.328], [0.695, 1.504, 4.616], [3.92, 9.513, 8.89], [5.775, 10.15, 4.821], [9.501, 8.064, 9.859], [2.29, 10.216, 5.844], [0.409, 5.52, 0.676], [4.643, 1.768, 0.803], [8.798, 3.199, 8.967], [4.41, 6.05, 6.454], [10.174, 2.855, 1.326], [9.533, 8.479, 1.712], [1.494, 7.532, 2.034], [7.237, 2.077, 2.217], [3.577, 9.139, 2.86], [9.884, 3.666, 6.2], [1.478, 1.884, 7.035], [9.145, 5.857, 8.721], [0.102, 9.027, 4.591], [7.767, 10.092, 1.854], [3.44, 0.68, 3.985]], "Ti": [[4.43, 2.805, 9.635], [0.425, 8.154, 0.437], [2.379, 0.044, 9.369], [6.644, 3.822, 3.56], [5.667, 9.078, 8.093], [7.877, 4.695, 9.332], [6.752, 0.712, 3.693], [5.121, 5.641, 8.102], [5.617, 3.059, 6.251], [7.654, 1.463, 8.272], [3.037, 7.784, 8.574]]}}, "structure_relaxed_by_dft": {"cubic_cell_side_angstrom": 10.558, "positions_angstrom": {"Nb": [[10.496, 2.659, 7.745], [10.221, 1.14, 0.415], [9.426, 9.66, 3.355], [5.926, 5.689, 1.3], [3.63, 0.493, 1.988], [0.908, 2.301, 3.044], [6.801, 7.246, 4.674], [3.137, 7.371, 2.882], [9.777, 5.055, 4.908], [9.683, 4.839, 1.878], [8.461, 7.256, 7.585], [1.201, 8.764, 6.246], [1.871, 5.121, 9.897], [2.76, 5.752, 5.689], [4.094, 9.529, 5.008], [7.94, 8.747, 0.307], [2.593, 1.939, 5.444], [6.597, 1.027, 0.768]], "O": [[6.367, 2.166, 9.686], [0.333, 4.118, 3.383], [7.446, 8.304, 8.848], [6.889, 7.875, 6.503], [0.747, 1.594, 9.543], [8.455, 3.953, 3.7], [7.112, 2.627, 6.994], [9.372, 1.162, 7.589], [4.535, 9.005, 6.732], [6.337, 9.842, 10.332], [3.087, 3.889, 10.537], [4.965, 7.406, 8.863], [1.609, 9.373, 8.197], [0.861, 4.217, 8.699], [8.474, 6.184, 5.683], [10.406, 0.503, 2.332], [4.316, 6.643, 1.512], [4.26, 1.718, 6.268], [6.977, 5.574, 7.882], [2.073, 7.23, 7.105], [9.952, 8.216, 6.999], [0.753, 5.944, 5.417], [3.093, 10.037, 0.565], [5.948, 4.558, 5.253], [3.392, 1.514, 9.05], [8.104, 4.881, 0.766], [2.536, 2.941, 3.811], [5.053, 7.773, 4.286], [5.581, 0.161, 2.304], [2.069, 1.594, 1.665], [2.554, 7.967, 4.877], [2.75, 3.962, 6.056], [3.157, 5.689, 3.867], [4.836, 3.729, 8.032], [6.628, 0.088, 7.802], [5.886, 5.027, 10.072], [9.573, 6.163, 3.109], [6.102, 2.287, 4.489], [7.906, 8.426, 3.866], [0.708, 9.99, 0.122], [7.063, 7.326, 0.964], [5.537, 4.078, 2.12], [1.832, 7.291, 9.993], [3.22, 5.777, 8.745], [8.545, 0.848, 10.18], [6.757, 5.917, 3.206], [8.457, 0.431, 4.25], [0.729, 1.426, 4.628], [3.898, 9.514, 9.003], [5.826, 10.218, 4.826], [9.575, 8.106, 9.926], [2.313, 10.267, 5.89], [0.422, 5.49, 0.69], [4.679, 1.751, 0.806], [8.805, 3.251, 8.965], [4.43, 6.141, 6.518], [10.191, 2.836, 1.345], [9.635, 8.486, 1.749], [1.582, 7.545, 2.027], [7.282, 2.055, 2.154], [3.618, 9.211, 2.897], [9.935, 3.689, 6.243], [1.466, 1.942, 7.052], [9.179, 5.91, 8.764], [0.105, 9.101, 4.611], [7.905, 10.146, 1.692], [3.49, 0.708, 4.011]], "Ti": [[4.424, 2.768, 9.685], [0.434, 8.208, 0.477], [2.339, 0.019, 9.453], [6.643, 3.922, 3.646], [5.675, 9.172, 8.293], [7.914, 4.746, 9.368], [6.74, 0.778, 3.713], [5.152, 5.671, 8.144], [5.555, 3.077, 6.295], [7.667, 1.484, 8.277], [3.036, 7.795, 8.641]]}}, "run_times": ["melt and quench on the learned potential PET-MAD-S 1.6 (with VASP's single points, to correct its pressure), 5 runs (96 to 103 atoms): 5,412 to 9,290 s each on 4 vCPUs (AMD EPYC, Intel Xeon).", "r²SCAN+rVV10 relaxation in VASP, 6 runs (96 to 103 atoms): 617 to 2,819 s each on 16 vCPUs (AMD EPYC, Intel Xeon).", "r²SCAN response to a field in VASP, 4 runs (96 to 103 atoms): 2,009 to 3,780 s each on 16 vCPUs (AMD EPYC, Intel Xeon).", "r²SCAN response to a field in VASP (again, by damped steps, as the Born charges had missed their sum rule), 3 runs (103 atoms): 5,253 to 7,002 s each on 16 vCPUs (AMD EPYC).", "r²SCAN+rVV10 force constants in VASP, 4 runs (96 to 103 atoms): 694 to 1,014 s each on 16 vCPUs (AMD EPYC, Intel Xeon).", "r²SCAN+rVV10 elastic constants in VASP, 6 runs (96 to 103 atoms): 1,291 to 3,212 s each on 16 vCPUs (AMD EPYC, Intel Xeon).", "HSE06 levels in VASP, 4 runs (96 to 103 atoms): 288 to 528 s each on 16 vCPUs (AMD EPYC, Intel Xeon).", "r²SCAN optical spectrum in VASP, 4 runs (96 to 103 atoms): 899 to 1,816 s each on 16 vCPUs (AMD EPYC, Intel Xeon).", "melt and quench on the learned potential PET-MAD-S 1.6 (103 atoms): 5,103 s on 4 vCPUs (Intel Xeon)."]}